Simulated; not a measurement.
{"formula": "SrLaCuSbO6", "space_group": "Pc", "property": "band gap and magnetic moments under pressure", "method": {"name": "r²SCAN, from cells of slightly less and more volume with the shape and atoms relaxed, at 0 K", "program": "dft", "known_error": "In our tests of r²SCAN on nine mostly stiff crystals without moments, the gap's dE/d ln V was on average 1.0 eV from the measured one and its dE/dP 7 meV per GPa, though a soft crystal's error per GPa can be many times that, and those tests say nothing of a magnet's slopes."}, "notes": ["The slopes leave out spin–orbit coupling, which can change them.", "The remaining notes are on the crystal's structure and ground state.", "r²SCAN can choose the wrong magnetic order, or give one to a crystal that really has none."], "caution": "The crystal's structure or ground state is in some doubt; see the notes after the results.", "values": {"gap_slope_with_pressure_meV_per_GPa": -40.9, "gap_slope_with_log_volume_eV": 4.77, "least_direct_gap_slope_with_log_volume_eV": 4.13, "log_moment_slope_with_log_volume": 0.22, "hydrostatic_bulk_modulus_GPa": 117}, "structure": {"cell": {"a": 5.488, "b": 5.5, "c": 10.092, "beta": 122.23}, "sites": [["Sr", "2a", 0, 0.224, 0], ["La", "2a", 0.4642, 0.2813, 0.495], ["Cu", "2a", 0.238, 0.2484, 0.7496], ["Sb", "2a", 0.7344, 0.2496, 0.2478], ["O", "2a", 0.0073, 0.4743, 0.7945], ["O", "2a", 0.0647, 0.034, 0.292], ["O", "2a", 0.4164, 0.4755, 0.2073], ["O", "2a", 0.475, 0.0363, 0.7016], ["O", "2a", 0.5781, 0.2673, 0.0226], ["O", "2a", 0.8741, 0.2394, 0.4723]], "relaxed_in": "r²SCAN", "starting_structure": "a calculated one from the Materials Project"}, "ground_state": {"method": "r²SCAN", "program": "dft", "energy_above_hull_meV_per_atom": 31, "band_gap_eV": 1.28, "band_gap_with_spin_orbit_eV": 1.27, "magnetic_order": "antiferromagnetic"}, "notes_on_the_results": {"notes": ["With 2% less and more volume (steps of 0.02 in ln V), and the shape and atoms relaxed, in the same magnetic order, the pressure changes by +2.51 and −2.15 GPa, which is a bulk modulus of 117 GPa. Each 1% of volume changes a by 0.13%, b by 0.20% and c by 0.51%, and the angles too.", "The r²SCAN gap changes by −101 meV when squeezed and by +89 meV when stretched, so dE/d ln V is 4.77 eV and dE/dP is −40.9 meV per GPa.", "The least direct gap changes by −88 meV when squeezed and by +77 meV when stretched, so its dE/d ln V is 4.13 eV and its dE/dP is −35.4 meV per GPa.", "The integral of the spin density's size, which is 0.10 μB per atom, changes by −0.41% when squeezed and by +0.46% when stretched, so d ln m/d ln V is 0.22.", "The remaining notes are on the crystal's structure and ground state.", "Without a U, the gap in r²SCAN of a compound with moments on an open d shell can be several times too narrow."]}, "run_times": {"this_property": ["r²SCAN relaxation in a fixed cell, 11 runs (40 atoms, 100 k-points, spin-polarised): from 2.5 min to 4.3 min (both of those: 5 steps) on 16 vCPUs (AMD EPYC), summing to 39 min.", "r²SCAN single point with band energies, 3 runs (40 atoms, 100 k-points, spin-polarised): from 2.2 min (bands at 50 k-points) to 2.8 min (bands at 56 k-points) on 16 vCPUs (AMD EPYC), summing to 7.4 min.", "Together these used 12 vCPU-hours."]}}